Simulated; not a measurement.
{"formula": "Ga2SbSe4", "space_group": "P4/nnc", "property": "point defect", "of": {"defect": "interstitial H"}, "method": {"name": "DD-RSH-CAM supercell at one k-point, with the atoms held where r²SCAN+rVV10 left them after a search in PBEsol, and corrected for its size", "program": "VASP 6.6.1, with our DFT code for the band gap and the permittivities, and pydefect 0.10.1 for the correction", "known_error": "Hydrogen's levels were 0.13 eV from measured ones on average in eight semiconductors."}, "notes": ["Charges from +1 to −1 were calculated, in a supercell of 56 atoms whose images lie 10.8 Å apart. There, at one mean-value k-point, away from Γ, VASP relaxed eleven defect structures with PBEsol, and then, with r²SCAN+rVV10, the best at each charge that the defect held. A relaxation stops, often at its first step in the second functional, once it is predicted to gain under 4 meV more in the first or 8 meV in the second, and that gain is counted. One that runs out of steps may have up to 50 meV left. The size correction (after Kumagai and Oba) uses a static permittivity of 11 to 27 by axis.", "Only its likeliest places were calculated, so a lower one may have been missed. Only the nearest neighbours are listed, so longer bonds may be left out.", "The remaining notes are on the crystal's structure and ground state.", "The gap in r²SCAN+rVV10 is typically 20 to 30% too narrow, by our tests."], "structure": {"origin_choice": 2, "cell": {"a": 7.666, "c": 12.523}, "sites": [["Ga", "4c", 0.25, 0.75, 0.75], ["Ga", "4d", 0.25, 0.75, 0], ["Sb", "4e", 0.25, 0.25, 0.128], ["Se", "16k", 0.0746, 0.585, 0.126]], "relaxed_in": "r²SCAN+rVV10", "starting_structure": "a guess, made by putting other elements into another crystal's structure, and relaxing or resizing it with learned potentials"}, "values": {"host_band_gap_eV": 2.71, "stable_charges": [1, 0, -1], "transition_levels": [{"charges": "+1/0", "above_valence_band_eV": 1.45, "below_conduction_band_eV": 1.25}, {"charges": "0/-1", "above_valence_band_eV": 1.91, "below_conduction_band_eV": 0.8}]}, "ground_state": {"method": "r²SCAN+rVV10", "program": "our DFT code", "energy_above_hull_meV_per_atom": 0, "magnetic_order": "none"}, "notes_on_the_results": {"notes": ["VASP then ran DD-RSH-CAM on three of the defect's structures and on the perfect cell, with the atoms held. Those are the states that were stable in r²SCAN or might become so, and the hybrid hasn't tested any other charge. The valence-band top is the perfect cell's highest level, moved by r²SCAN's step from its k-point to the true top, and the gap of 2.7 eV is DD-RSH-CAM's by our DFT code. These values leave out spin–orbit coupling, which narrows the ground state's gap by 0.07 eV. DD-RSH-CAM's share of exact exchange falls from 100% at short range to 12% at long range, which is the inverse of the crystal's electronic permittivity, and is half way between at 0.4 Å.", "As the Fermi level rises through the gap, the defect's charge goes from +1 to 0, then −1. (+1/0) lies 1.45 eV above the valence-band top and 1.25 eV below the conduction-band bottom. (0/−1) lies 1.91 eV above the valence-band top and 0.80 eV below the conduction-band bottom.", "Counting from the valence-band top, the study from r²SCAN+rVV10's energies, in HSE06's gap of 2.5 eV, has (+1/0) at 1.07 eV; (0/−1) at 1.72 eV. That puts (+1/0) 1.41 eV and (0/−1) 0.76 eV below HSE06's conduction-band bottom.", "At a charge of +1, it has 1 Se at 1.49 Å. At a charge of 0, with one unpaired electron and 65% of the atoms' spin on one Sb, it has 1 Sb at 1.74 Å. At a charge of −1, it has 1 Sb at 1.79 Å."]}, "run_times": {"this_property": ["Our DFT code, r²SCAN DFPT permittivity and Born charges with their ground state (28 atoms, 36 k-points, further k-points of its own for the field's response): 48 s on 16 vCPUs (Intel Xeon).", "Our DFT code, RPA@r²SCAN dielectric matrix at one q-point with its ground state (28 atoms, 1 k-point, 3,070 empty bands, 100 eV screening cutoff): 3.6 min on 16 vCPUs (Intel Xeon).", "Our DFT code, DD-RSH-CAM single point (28 atoms, 18 k-points): 6.7 min on 32 vCPUs (Intel Xeon).", "Our DFT code, DD-RSH-CAM's screened stand-in single point with band energies (28 atoms, 18 k-points, bands at 3 k-points): 6.0 min on 32 vCPUs (Intel Xeon).", "Our DFT code, r²SCAN single point (28 atoms, 18 k-points): 26 s on 4 vCPUs (Intel Xeon).", "Our DFT code, r²SCAN single point (28 atoms, 75 k-points): 8 s on 16 vCPUs (AMD EPYC).", "Our DFT code, r²SCAN single point with band energies (28 atoms, 18 k-points, bands at 24 k-points): 14 s on 16 vCPUs (AMD EPYC).", "Our DFT code, r²SCAN single point with band energies, 2 runs (28 atoms): 25 s (18 k-points, bands at 3 k-points) and 49 s (32 k-points, bands at 4 k-points) on 4 vCPUs (Intel Xeon).", "Our DFT code, HSE06 single point with band energies (28 atoms, 18 k-points, bands at 2 k-points): 3.5 min on 32 vCPUs (Intel Xeon).", "Our DFT code, r²SCAN DFPT Γ-point phonons, permittivity and Born charges with their ground state (28 atoms, 36 k-points, further k-points of its own for the field's response): 1.7 min on 16 vCPUs (AMD EPYC).", "pydefect, finite-size charge corrections, 13 runs: 2 to 3 s each on 4 vCPUs, summing to 35 s.", "Its runs, timed or not, include those on the perfect crystal, and the semilocal search for the defect's structures."]}}